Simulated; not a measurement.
{"film": "amorphous In–Ga oxide (In:Ga = 1:5)", "defect": "one added Cl", "method": "Plane-wave PAW DFT in our DFT code, at the one k-point (¼, ¼, ¼) and at the film's own fixed lattice. r²SCAN found the structures, with the middle of a smooth cutoff at 330 eV in the searches and then at 540 eV. HSE06, DD-PBE0 and HISS are single points at those structures, at 510 eV. DD-PBE0 has 1/ε∞ = 0.298 of exact exchange, by the film's calculated ε∞, and HISS is a double range-separated hybrid. An even number of electrons was relaxed without spin, and then tested for a lower magnetic state in r²SCAN, but not in the hybrids. \"HSE06, relaxed\" is no single point, but has each structure converged again in HSE06. At each charge DFT relaxed starting structures about the site. Where a first round of those gave a form of the wanted sort, with an even number of electrons, a learned potential proposed more. The lowest form of that sort was taken, which needn't be the lowest in the cell. Where hops were searched, it then settled, step by step, into any lower minimum that it reaches with its charge kept, either over less than 0.2 eV or, if that minimum is no hop away, by a way no higher than its lowest hop. The film wasn't annealed about it. Only the ion Cl⁻ was searched, between the film's atoms or in the place of an O that it pushes out. The first starts lay within about 3.5 Å of the chosen O, and were followed wherever they relaxed to. A formation energy has the Fermi level at the same method's conduction edge, counts Cl from ½Cl₂ at rest, and has Kumagai and Oba's correction for a charge's images. A site that has no such form, as one that traps nothing, has no value. Two sites that lead to one form count once. Each quantity is over the sites that have it in all the methods shown, if there are at least four, and a method that lacks over a fifth of its sites isn't shown. Any groups are by the metals about the defect's anion, or for a level or a filling about the O that was taken out.", "film's_making": "The film is modelled by 8 cubic, periodic and stoichiometric cells of 180 atoms, with no surface and no hydrogen of their own. A learned potential cooled each from a melt, at 10 K/ps from 1,900 to 700 K, at no pressure. r²SCAN relaxed the cells to zero pressure, though a cube keeps a shear stress of about 1 GPa, and aged them: it put a vacancy (neutral, and +2) or a proton at each O, or a hydride beside each metal atom, relaxed, undid that and relaxed again, and kept any form that was over 0.04 eV lower with no O–O or metal–metal bond. A wider search can still find lower ones. A sputtered or ALD film isn't made so, and its structure may differ.", "known_errors": {"levels": "At 30 sites of ten such defects in three compositions, r²SCAN's search was repeated with up to twice the starts and other random shakes. Of their 55 forms, 51 kept their energy within 0.05 eV. The other four differed by 0.3 to 0.5 eV (20 to 35% of r²SCAN's mean gap), two each way, so a search can miss a lower form. In cells four times as large, relaxed again in r²SCAN at the lower cutoff and with no new search, 55 formation energies moved by 0.13 eV, and 39 levels by 0.12 (root mean squares; both about 9% of that gap). Those of charged added O, of two holes and of two trapped electrons moved by up to 0.5. At the same structures, 16 r²SCAN levels differed in VASP by 0.04 eV, and 47 formation energies by 0.08 (root mean squares; 3 and 6% of that gap)."}, "lab_check": {"levels": "No energy or level of this defect in an amorphous film was compared with a measurement, so those and their trends with composition are unchecked. In crystals, the enthalpies of making ZnCl₂, GaCl₃ and InCl₃ from their metals' oxides and Cl₂, with O₂ given off, were compared with measured ones, at 298 K and with r²SCAN's harmonic modes. HSE06's were 0.06 eV off for each Cl (a root mean square; 25% of these small enthalpies), within our bar of 0.2 eV, r²SCAN's 28%, DD-PBE0's 24% and HISS's 9%. HSE06's changes between metals were off by 12% of the measured changes, within our bar of 50%. None has dispersion, which would lower these open crystals, so errors may cancel there. HSE06's gap of amorphous InGaZnO₄ is 21% under measured ones, and DD-PBE0's and HISS's are 8 to 9% over."}, "density_g/cm³": 5.5, "sites": "8 in 8 cells, each an O that was chosen at random, apart from its cell's others", "of_which_had_their_hops_searched,_and_so_could_settle_lower": 8, "mean_gap_eV": {"r²SCAN": 2.0, "HSE06": 3.12, "DD-PBE0": 4.31, "HISS": 4.13, "HSE06, relaxed": 3.16}, "the formation energy at charge −1, in eV": {"sites": 8, "mean": {"r²SCAN": -0.94, "HSE06": -0.86, "DD-PBE0": -1.43, "HISS": -1.42, "HSE06, relaxed": -0.89}, "standard_deviation": {"r²SCAN": 0.43, "HSE06": 0.43, "DD-PBE0": 0.44, "HISS": 0.49, "HSE06, relaxed": 0.43}, "least": {"r²SCAN": -1.76, "HSE06": -1.59, "DD-PBE0": -2.12, "HISS": -2.05, "HSE06, relaxed": -1.61}, "most": {"r²SCAN": -0.42, "HSE06": -0.2, "DD-PBE0": -0.69, "HISS": -0.51, "HSE06, relaxed": -0.23}, "HSE06's_mean_by_the_metals": {"Ga2": "-0.68 at 3 sites", "InGa": "-0.71 at 3 sites"}}}